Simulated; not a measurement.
{"material": "HfNi₂Ga on SiGe(110)", "family": "metallic compounds on silicon and germanium", "design": {"semiconductor": "SiGe", "face": "(110)", "contact": "HfNi2Ga"}, "name": "HfNi₂Ga on SiGe(110)", "semiconductor": "SiGe", "semiconductor_face": "(110)", "contact": "HfNi2Ga", "contact_structure": "relaxed from COD 1523077", "contact_space_group": "Fm-3m", "spin": "none, so any magnetic order is left out", "terminating_element": null, "segregated_element": null, "method": "Periodic cells of alternating semiconductor and contact, each with two interfaces and its own orientation of the contact, which takes the strain. The learned potential PET-MAD chose each cell's endings and arrangement. Our DFT code then relaxed all but the semiconductor's middle in r²SCAN (PAW, 480 eV). A barrier joins r²SCAN's Fermi level to the bulk's HSE06 band edges through the electrostatic potential in that middle, with spin–orbit coupling in the valence edge. It and the interface energy are means of the cell's two interfaces. The interface energy is against the bulk semiconductor and the strained contact, whose strain energy is the learned potential's, at the chemical potentials given, which are in the middle of any range that is left free, and against the pure element for any added atoms. That with no reservoir has each cell at the potentials that favour it least, of those that the two crystals allow. A relaxation has settled once its forces are under 0.12 eV/Å and the next step promises under 0.03 eV, or once they are under 0.35 eV/Å and two steps have gained under 0.03 eV.", "check_against_measurements": {"summary": "This method failed its comparison with measurements on such contacts. Against published barriers of 12 compound contacts on Si and Ge, half of them sputtered nitrides and most with one reading, it was 0.30 eV off (root mean square). The difference between two contacts was 0.36 eV off, which is worse than the 0.26 eV of predicting none, and had the right sign in only 7 of 18 pairs that differ by 0.2 eV or more. Three of the nitrides, including the worst miss, had an amorphous layer at the interface, which the calculation lacks, but it fails without them too. SiGe and interface energies are unchecked. So these values are this method's, and aren't known to be a real contact's.", "properties": {}}, "notes": ["every interface is clean and at 0 K; the search lets the outer 3 to 4 Å of each crystal mix, which for a reactive metal can take up most or all of the contact, as that may be only 11 Å thick", "the search is short and can miss the lowest arrangement, and the barriers have no image lowering or band bending", "the k-mesh is shifted to leave out the zone's centre, so states at a band's very edge aren't sampled; a negative barrier means that the Fermi level lies in the band, and its size is rough", "VASP supplied the band edges' small steps from the k-mesh to the true extrema, and the spin–orbit shift", "SiGe is an ordered crystal, which stands for the alloy with equal parts"], "caution": "Some of these results are doubtful; see the notes after them.", "electron_barrier_eV": 0.59, "hole_barrier_eV": 0.45, "hse06_band_gap_eV": 1.03, "interface_energy_J_per_m2": 0.49, "interface_energy_with_no_reservoir_J_per_m2": 1.1, "values_are": "means over the cells", "cells_without_a_result": 0, "barrier_standard_error_eV": 0.14, "barrier_standard_error_is": "from the 0.14 eV by which such a contact's cells usually scatter", "chemical_potentials_against_the_elements_eV": {"Si": 0.01, "Ge": 0.01, "Hf": -0.74, "Ni": -0.36, "Ga": -0.74}, "cells": [{"contact_face": "(100)", "contact_strains_percent": [2.9, -3.0], "area_angstrom2": 108.7, "formula": "Ga24Ge70Hf26Ni61Si71", "electron_barrier_eV": 0.59, "hole_barrier_eV": 0.45, "interface_energy_J_per_m2": 0.49, "k_mesh": [4, 2, 1], "largest_force_eV_per_angstrom": 0.077, "relaxation_settled": true, "thickest_mixed_layer_angstrom": 1.7, "contact_atoms": 111, "contact_atoms_over_3.6_angstrom_from_the_semiconductors": 62, "structure_from_the_learned_potential": {"lattice_angstrom": [[-7.841, 5.545, 0.0], [-3.921, -11.089, 0.0], [4.949, 0.439, 40.689]], "species": ["Ni", "Ni", "Ni", "Ni", "Ni", "Ni", "Ni", "Ni", "Ni", "Ni", "Ni", "Ni", "Ga", "Ga", "Ga", "Ga", "Ga", "Hf", "Hf", "Hf", "Ga", "Hf", "Hf", "Hf", "Ni", "Ni", "Ni", "Ni", "Ni", "Ni", "Ni", "Ni", "Ni", "Si", "Si", "Ni", "Ni", "Si", "Ge", "Si", "Si", "Si", "Ni", "Ge", "Hf", "Ge", "Ge", "Ge", "Ge", "Ge", "Si", "Si", "Si", "Si", "Ge", "Ge", "Ge", "Si", "Si", "Si", "Si", "Ge", "Ge", "Si", "Ge", "Si", "Ge", "Ge", "Si", "Si", "Si", "Si", "Si", "Ge", "Ge", "Ge", "Ge", "Ge", "Si", "Si", "Si", "Si", "Si", "Ge", "Ge", "Ge", "Ge", "Ge", "Si", "Si", "Si", "Si", "Si", "Ge", "Ge", "Ge", "Ge", "Ge", "Si", "Si", "Si", "Si", "Si", "Ge", "Ge", "Ge", "Ge", "Ge", "Si", "Si", "Si", "Si", "Si", "Ge", "Ge", "Ge", "Ge", "Ge", "Si", "Si", "Si", "Si", "Si", "Ge", "Ge", "Ge", "Ge", "Ge", "Si", "Si", "Si", "Si", "Si", "Ge", "Ge", "Ge", "Ge", "Ge", "Ge", "Ge", "Si", "Ge", "Ge", "Si", "Si", "Si", "Ge", "Si", "Si", "Ge", "Si", "Ge", "Ge", "Si", "Ge", "Si", "Ge", "Si", "Ge", "Si", "Ge", "Ge", "Si", "Si", "Si", "Si", "Ge", "Ge", "Ni", "Hf", "Si", "Ge", "Ge", "Ge", "Ge", "Ni", "Si", "Si", "Ge", "Ni", "Ni", "Si", "Si", "Ni", "Ni", "Ni", "Ni", "Ni", "Ni", "Ni", "Ni", "Ni", "Hf", "Hf", "Hf", "Ga", "Hf", "Hf", "Ga", "Ga", "Hf", "Ga", "Ga", "Ga", "Ni", "Ni", "Ni", "Ni", "Ni", "Ni", "Ni", "Ni", "Ni", "Ni", "Ni", "Ni", "Ga", "Ga", "Ga", "Ga", "Ga", "Ga", "Hf", "Hf", "Hf", "Hf", "Hf", "Hf", "Ni", "Ni", "Ni", "Ni", "Ni", "Ni", "Ni", "Ni", "Ni", "Ni", "Ni", "Ni", "Ga", "Ga", "Ga", "Ga", "Ga", "Ga", "Hf", "Hf", "Hf", "Hf", "Hf", "Hf"], "cartesian_positions_angstrom": [[-7.651, 2.888, -16.56], [-3.6, -4.377, -16.495], [-7.568, -6.221, -16.427], [-6.503, -3.386, -16.442], [-4.607, 2.075, -16.411], [-4.564, -7.32, -16.428], [-8.606, 0.202, -16.217], [-2.732, -1.64, -16.258], [-1.683, 1.138, -16.302], [-10.018, -5.017, -15.955], [-5.538, -0.748, -16.205], [-9.426, -2.496, -16.014], [-5.494, -5.412, -15.238], [-9.388, -7.122, -14.956], [-1.746, -3.474, -14.966], [-3.656, 0.203, -14.947], [-7.454, -1.554, -14.858], [-0.437, -0.772, -14.927], [-6.619, -8.048, -14.85], [-6.605, 1.331, -14.851], [-3.695, -8.978, -14.783], [-8.042, -4.383, -14.566], [-2.789, -6.144, -14.691], [-4.618, -2.712, -14.658], [-10.271, -5.125, -13.382], [-1.926, 0.992, -13.348], [-8.48, 0.243, -13.349], [-2.444, -1.599, -13.351], [-4.911, -7.093, -13.227], [-4.452, 1.918, -13.165], [-5.791, -0.578, -13.195], [-9.119, -2.314, -13.15], [-6.586, 3.454, -12.939], [-4.961, -4.81, -12.908], [-8.576, 2.466, -12.622], [-2.765, -4.031, -12.478], [-6.589, -3.212, -12.291], [-3.716, -0.037, -12.239], [-0.446, -0.598, -12.109], [-6.43, 1.354, -12.052], [-8.698, -4.192, -11.929], [-6.44, -8.221, -11.974], [-6.85, -5.691, -11.885], [-2.897, -6.38, -11.939], [-3.64, -9.012, -11.822], [-7.594, -1.23, -11.681], [-8.734, -7.147, -11.607], [-4.379, -2.42, -11.682], [-5.834, -4.198, -10.044], [-1.846, -4.03, -10.015], [-3.858, 0.086, -9.873], [-7.872, -5.696, -9.796], [-3.738, -5.494, -9.819], [-0.148, 0.101, -9.82], [-5.943, -9.421, -9.779], [-9.79, -4.219, -9.675], [-5.943, 1.243, -9.694], [-7.906, -0.075, -9.614], [-5.857, -2.835, -7.965], [-1.952, -2.763, -7.957], [-5.915, 2.808, -7.884], [-3.905, -1.397, -7.946], [-7.88, 4.198, -7.875], [-9.812, -2.788, -7.774], [-3.87, -6.882, -7.839], [-5.848, -8.228, -7.755], [-7.844, -6.952, -7.775], [-7.834, -1.491, -7.746], [-3.935, -0.023, -5.938], [-7.831, -5.523, -5.866], [-0.016, 0.001, -5.881], [-3.892, -5.519, -5.876], [-7.837, -0.002, -5.87], [-5.855, -4.141, -5.92], [-5.888, 1.398, -5.908], [-1.938, -4.127, -5.933], [-1.97, 1.377, -5.874], [-9.813, -4.184, -5.847], [-5.881, -8.317, -3.921], [-5.881, -2.772, -3.921], [-9.802, -2.772, -3.921], [-1.96, -2.772, -3.921], [-5.881, 2.772, -3.921], [-3.921, -1.386, -3.921], [-7.841, -6.931, -3.921], [-7.841, 4.158, -3.921], [-3.921, -6.931, -3.921], [-7.841, -1.386, -3.921], [-3.921, -5.545, -1.96], [-3.921, 0.0, -1.96], [-7.841, 0.0, -1.96], [-11.762, -5.545, -1.96], [-7.841, -5.545, -1.96], [-1.96, 1.386, -1.96], [-5.881, -4.158, -1.96], [-9.802, -4.158, -1.96], [-1.96, -4.158, -1.96], [-5.881, 1.386, -1.96], [-1.96, -2.772, 0.0], [-5.881, -8.317, 0.0], [-5.881, 2.772, 0.0], [-9.802, -2.772, 0.0], [-5.881, -2.772, 0.0], [-3.921, -6.931, 0.0], [-3.921, -1.386, 0.0], [-7.841, -1.386, 0.0], [-7.841, 4.158, 0.0], [-7.841, -6.931, 0.0], [-11.762, -5.545, 1.96], [-3.921, -5.545, 1.96], [-7.841, -5.545, 1.96], [-7.841, 0.0, 1.96], [-3.921, 0.0, 1.96], [-1.96, -4.158, 1.96], [-1.96, 1.386, 1.96], [-5.881, 1.386, 1.96], [-9.802, -4.158, 1.96], [-5.881, -4.158, 1.96], [-9.802, -2.772, 3.921], [-1.96, -2.772, 3.921], [-5.881, -2.772, 3.921], [-5.881, 2.772, 3.921], [-5.881, -8.317, 3.921], [-7.841, 4.158, 3.921], [-3.921, -6.931, 3.921], [-7.841, -6.931, 3.921], [-7.841, -1.386, 3.921], [-3.921, -1.386, 3.921], [-7.832, -0.0, 5.868], [-0.008, -0.004, 5.899], [-3.928, 0.006, 5.875], [-7.848, -5.548, 5.905], [-3.926, -5.548, 5.889], [-9.812, -4.161, 5.891], [-1.956, -4.172, 5.866], [-5.884, -4.165, 5.896], [-5.876, 1.4, 5.891], [-1.965, 1.39, 5.891], [-7.86, -1.417, 7.798], [-3.922, -1.401, 7.818], [-1.966, -2.768, 7.804], [-3.949, -6.912, 7.87], [-7.838, 4.157, 7.879], [-5.865, 2.782, 7.865], [-5.886, -8.324, 7.865], [-9.838, -2.775, 7.856], [-7.83, -6.905, 7.908], [-5.891, -2.78, 7.866], [-7.873, 0.012, 9.696], [-1.987, -4.188, 9.715], [-3.876, -0.015, 9.766], [-5.859, 1.32, 9.77], [-1.951, 1.386, 9.836], [-3.953, -5.531, 9.854], [-9.812, -4.165, 9.817], [-7.832, 5.511, 9.88], [-5.906, -4.13, 9.883], [-7.873, -5.527, 9.914], [-7.949, -1.33, 11.651], [-6.035, -8.231, 11.731], [-3.996, -6.985, 11.756], [-3.758, -1.365, 11.737], [-1.876, -2.907, 11.71], [-5.842, 2.584, 11.812], [-5.914, -2.621, 11.816], [-9.875, -2.834, 11.829], [-7.993, -6.806, 11.966], [-7.91, 4.294, 11.993], [-7.666, 2.144, 13.053], [-5.577, -0.228, 13.579], [-8.316, -0.001, 13.69], [-10.064, -4.354, 13.734], [-5.72, -9.336, 13.852], [-2.542, -3.808, 13.824], [-4.698, 2.344, 14.118], [-0.322, -0.046, 14.02], [-2.682, -0.751, 14.054], [-3.671, -6.508, 14.106], [-6.29, -3.123, 14.114], [-8.582, -6.38, 14.307], [-9.512, -1.954, 14.318], [-6.772, 3.714, 14.66], [-6.492, -5.572, 14.755], [-4.454, -4.555, 14.918], [-1.156, -2.255, 14.868], [-3.94, -8.621, 15.216], [-8.29, -4.05, 15.302], [-6.864, 1.402, 15.307], [-7.354, -1.254, 15.378], [-4.629, -1.923, 15.372], [-3.742, 0.672, 15.487], [-6.717, -7.862, 15.493], [-9.254, 0.585, 16.174], [-10.593, -5.163, 16.443], [-4.684, -6.63, 16.732], [-9.629, -2.282, 16.699], [-2.558, -1.284, 16.811], [-4.987, 2.544, 16.954], [-5.631, -0.305, 16.815], [-5.622, -9.54, 16.902], [-6.506, -3.217, 16.915], [-7.694, -5.929, 16.945], [-7.772, 3.248, 16.98], [-3.83, -3.945, 17.123], [-3.631, -8.715, 18.121], [-7.827, -1.288, 18.082], [-7.308, 1.108, 17.86], [-3.673, 0.648, 18.27], [-8.823, -4.071, 18.104], [-6.57, -7.7, 18.33], [-4.528, -2.016, 18.389], [-2.663, -5.922, 18.327], [-0.649, -0.283, 18.341], [-1.817, -3.31, 18.375], [-9.726, -6.62, 18.395], [-5.709, -5.075, 18.563], [-4.569, -6.868, 19.794], [-10.616, -4.865, 19.826], [-4.61, 2.495, 19.81], [-2.605, -1.248, 19.786], [-8.646, 0.495, 19.859], [-6.618, -3.038, 19.806], [-5.823, -0.204, 19.679], [-3.739, -4.046, 19.952], [-9.503, -2.251, 19.837], [-7.76, -5.814, 19.85], [-5.631, -9.569, 19.864], [-7.57, 3.17, 19.759], [-3.835, 0.542, 21.121], [-1.737, -3.025, 21.33], [-7.48, -1.367, 21.447], [-5.811, -5.027, 21.166], [-3.703, -8.536, 21.412], [-9.728, -6.827, 21.216], [-2.662, -5.929, 21.388], [-8.35, -3.899, 21.539], [-6.497, -7.645, 21.33], [-0.632, -0.404, 21.255], [-6.474, 1.535, 21.435], [-4.652, -1.96, 21.176], [-5.523, -9.57, 22.838], [-7.534, 3.431, 22.846], [-5.544, -0.344, 22.899], [-3.531, -3.889, 22.898], [-9.486, -2.147, 22.869], [-7.62, -5.853, 22.841], [-6.334, -3.185, 22.922], [-4.693, -6.598, 22.872], [-10.468, -4.921, 22.795], [-4.567, 2.469, 22.744], [-2.682, -1.124, 22.807], [-8.486, 0.631, 22.721]]}, "structure_relaxed_in_r2scan": {"lattice_angstrom": [[-7.841, 5.545, 0.0], [-3.921, -11.089, 0.0], [4.91, 0.39, 40.674]], "species": ["Ni", "Ni", "Ni", "Ni", "Ni", "Ni", "Ni", "Ni", "Ni", "Ni", "Ni", "Ni", "Ga", "Ga", "Ga", "Ga", "Ga", "Hf", "Hf", "Hf", "Ga", "Hf", "Hf", "Hf", "Ni", "Ni", "Ni", "Ni", "Ni", "Ni", "Ni", "Ni", "Ni", "Si", "Si", "Ni", "Ni", "Si", "Ge", "Si", "Si", "Si", "Ni", "Ge", "Hf", "Ge", "Ge", "Ge", "Ge", "Ge", "Si", "Si", "Si", "Si", "Ge", "Ge", "Ge", "Si", "Si", "Si", "Si", "Ge", "Ge", "Si", "Ge", "Si", "Ge", "Ge", "Si", "Si", "Si", "Si", "Si", "Ge", "Ge", "Ge", "Ge", "Ge", "Si", "Si", "Si", "Si", "Si", "Ge", "Ge", "Ge", "Ge", "Ge", "Si", "Si", "Si", "Si", "Si", "Ge", "Ge", "Ge", "Ge", "Ge", "Si", "Si", "Si", "Si", "Si", "Ge", "Ge", "Ge", "Ge", "Ge", "Si", "Si", "Si", "Si", "Si", "Ge", "Ge", "Ge", "Ge", "Ge", "Si", "Si", "Si", "Si", "Si", "Ge", "Ge", "Ge", "Ge", "Ge", "Si", "Si", "Si", "Si", "Si", "Ge", "Ge", "Ge", "Ge", "Ge", "Ge", "Ge", "Si", "Ge", "Ge", "Si", "Si", "Si", "Ge", "Si", "Si", "Ge", "Si", "Ge", "Ge", "Si", "Ge", "Si", "Ge", "Si", "Ge", "Si", "Ge", "Ge", "Si", "Si", "Si", "Si", "Ge", "Ge", "Ni", "Hf", "Si", "Ge", "Ge", "Ge", "Ge", "Ni", "Si", "Si", "Ge", "Ni", "Ni", "Si", "Si", "Ni", "Ni", "Ni", "Ni", "Ni", "Ni", "Ni", "Ni", "Ni", "Hf", "Hf", "Hf", "Ga", "Hf", "Hf", "Ga", "Ga", "Hf", "Ga", "Ga", "Ga", "Ni", "Ni", "Ni", "Ni", "Ni", "Ni", "Ni", "Ni", "Ni", "Ni", "Ni", "Ni", "Ga", "Ga", "Ga", "Ga", "Ga", "Ga", "Hf", "Hf", "Hf", "Hf", "Hf", "Hf", "Ni", "Ni", "Ni", "Ni", "Ni", "Ni", "Ni", "Ni", "Ni", "Ni", "Ni", "Ni", "Ga", "Ga", "Ga", "Ga", "Ga", "Ga", "Hf", "Hf", "Hf", "Hf", "Hf", "Hf"], "cartesian_positions_angstrom": [[-7.569, 2.939, -16.518], [-3.586, -4.334, -16.47], [-7.593, -6.189, -16.416], [-6.483, -3.375, -16.437], [-4.628, 2.121, -16.389], [-4.544, -7.29, -16.325], [-8.6, 0.213, -16.176], [-2.696, -1.582, -16.203], [-1.686, 1.122, -16.274], [-10.02, -5.017, -15.974], [-5.544, -0.765, -16.202], [-9.406, -2.466, -16.026], [-5.508, -5.376, -15.195], [-9.416, -7.11, -14.96], [-1.738, -3.455, -14.934], [-3.694, 0.226, -14.92], [-7.451, -1.549, -14.829], [-0.453, -0.76, -14.882], [-6.618, -8.031, -14.852], [-6.602, 1.312, -14.816], [-3.671, -8.977, -14.757], [-8.074, -4.349, -14.56], [-2.786, -6.105, -14.688], [-4.617, -2.7, -14.622], [-10.27, -5.122, -13.355], [-1.93, 1.006, -13.339], [-8.468, 0.245, -13.297], [-2.427, -1.606, -13.339], [-4.896, -7.096, -13.236], [-4.436, 1.934, -13.162], [-5.835, -0.6, -13.139], [-9.206, -2.317, -13.171], [-6.587, 3.471, -12.922], [-4.974, -4.809, -12.898], [-8.572, 2.477, -12.589], [-2.769, -4.049, -12.462], [-6.578, -3.251, -12.222], [-3.723, -0.045, -12.247], [-0.45, -0.597, -12.096], [-6.43, 1.363, -12.047], [-8.697, -4.178, -11.911], [-6.436, -8.218, -11.978], [-6.901, -5.732, -11.967], [-2.921, -6.381, -11.922], [-3.656, -9.021, -11.797], [-7.629, -1.288, -11.66], [-8.701, -7.246, -11.551], [-4.367, -2.409, -11.709], [-5.858, -4.264, -10.018], [-1.851, -4.035, -9.985], [-3.835, 0.105, -9.868], [-7.86, -5.717, -9.793], [-3.728, -5.496, -9.775], [-0.16, 0.087, -9.793], [-5.93, -9.385, -9.79], [-9.778, -4.25, -9.681], [-5.938, 1.226, -9.696], [-7.911, -0.087, -9.606], [-5.852, -2.838, -7.964], [-1.95, -2.765, -7.93], [-5.912, 2.789, -7.883], [-3.899, -1.391, -7.952], [-7.874, 4.189, -7.848], [-9.818, -2.807, -7.77], [-3.872, -6.894, -7.818], [-5.845, -8.229, -7.744], [-7.847, -6.968, -7.772], [-7.842, -1.508, -7.746], [-3.936, -0.019, -5.934], [-7.834, -5.526, -5.869], [-0.012, 0.004, -5.868], [-3.89, -5.519, -5.866], [-7.838, -0.014, -5.869], [-5.855, -4.144, -5.921], [-5.896, 1.392, -5.905], [-1.936, -4.135, -5.919], [-1.97, 1.374, -5.872], [-9.816, -4.188, -5.84], [-5.881, -8.317, -3.921], [-5.881, -2.772, -3.921], [-9.802, -2.772, -3.921], [-1.96, -2.772, -3.921], [-5.881, 2.772, -3.921], [-3.921, -1.386, -3.921], [-7.841, -6.931, -3.921], [-7.841, 4.158, -3.921], [-3.921, -6.931, -3.921], [-7.841, -1.386, -3.921], [-3.921, -5.545, -1.96], [-3.921, 0.0, -1.96], [-7.841, 0.0, -1.96], [-11.762, -5.545, -1.96], [-7.841, -5.545, -1.96], [-1.96, 1.386, -1.96], [-5.881, -4.158, -1.96], [-9.802, -4.158, -1.96], [-1.96, -4.158, -1.96], [-5.881, 1.386, -1.96], [-1.96, -2.772, 0.0], [-5.881, -8.317, 0.0], [-5.881, 2.772, 0.0], [-9.802, -2.772, 0.0], [-5.881, -2.772, 0.0], [-3.921, -6.931, 0.0], [-3.921, -1.386, 0.0], [-7.841, -1.386, 0.0], [-7.841, 4.158, 0.0], [-7.841, -6.931, 0.0], [-11.762, -5.545, 1.96], [-3.921, -5.545, 1.96], [-7.841, -5.545, 1.96], [-7.841, 0.0, 1.96], [-3.921, 0.0, 1.96], [-1.96, -4.158, 1.96], [-1.96, 1.386, 1.96], [-5.881, 1.386, 1.96], [-9.802, -4.158, 1.96], [-5.881, -4.158, 1.96], [-9.802, -2.772, 3.921], [-1.96, -2.772, 3.921], [-5.881, -2.772, 3.921], [-5.881, 2.772, 3.921], [-5.881, -8.317, 3.921], [-7.841, 4.158, 3.921], [-3.921, -6.931, 3.921], [-7.841, -6.931, 3.921], [-7.841, -1.386, 3.921], [-3.921, -1.386, 3.921], [-7.834, -0.001, 5.868], [-0.003, -0.008, 5.893], [-3.924, 0.006, 5.876], [-7.844, -5.553, 5.906], [-3.926, -5.55, 5.89], [-9.811, -4.163, 5.882], [-1.96, -4.173, 5.862], [-5.885, -4.165, 5.892], [-5.878, 1.397, 5.884], [-1.96, 1.386, 5.886], [-7.852, -1.418, 7.797], [-3.918, -1.403, 7.816], [-1.971, -2.78, 7.802], [-3.944, -6.915, 7.87], [-7.845, 4.139, 7.86], [-5.865, 2.778, 7.856], [-5.876, -8.324, 7.853], [-9.829, -2.769, 7.834], [-7.822, -6.917, 7.902], [-5.881, -2.779, 7.865], [-7.875, 0.01, 9.694], [-1.984, -4.184, 9.724], [-3.876, -0.01, 9.757], [-5.859, 1.312, 9.758], [-1.951, 1.393, 9.827], [-3.942, -5.545, 9.865], [-9.802, -4.178, 9.771], [-7.834, 5.514, 9.835], [-5.891, -4.126, 9.879], [-7.856, -5.528, 9.894], [-7.961, -1.33, 11.651], [-6.033, -8.254, 11.748], [-3.964, -7.008, 11.785], [-3.75, -1.344, 11.745], [-1.874, -2.884, 11.701], [-5.825, 2.599, 11.768], [-5.92, -2.599, 11.8], [-9.862, -2.887, 11.785], [-7.986, -6.801, 11.953], [-7.883, 4.305, 11.948], [-7.648, 2.182, 13.021], [-5.578, -0.261, 13.629], [-8.314, 0.002, 13.672], [-10.049, -4.335, 13.738], [-5.757, -9.388, 13.872], [-2.502, -3.854, 13.807], [-4.734, 2.337, 14.088], [-0.31, -0.063, 13.97], [-2.677, -0.782, 14.044], [-3.69, -6.487, 14.12], [-6.251, -3.104, 14.106], [-8.575, -6.384, 14.314], [-9.555, -1.922, 14.425], [-6.775, 3.724, 14.676], [-6.487, -5.54, 14.768], [-4.449, -4.543, 14.914], [-1.147, -2.273, 14.865], [-3.967, -8.618, 15.17], [-8.247, -4.047, 15.284], [-6.897, 1.398, 15.275], [-7.355, -1.246, 15.384], [-4.618, -1.914, 15.435], [-3.716, 0.675, 15.449], [-6.686, -7.842, 15.482], [-9.279, 0.565, 16.164], [-10.57, -5.136, 16.408], [-4.658, -6.635, 16.72], [-9.622, -2.262, 16.75], [-2.523, -1.27, 16.811], [-4.976, 2.562, 16.913], [-5.64, -0.281, 16.834], [-5.589, -9.542, 16.88], [-6.501, -3.214, 16.905], [-7.696, -5.915, 16.931], [-7.746, 3.264, 16.98], [-3.82, -3.94, 17.127], [-3.609, -8.725, 18.144], [-7.803, -1.283, 18.106], [-7.326, 1.119, 17.858], [-3.68, 0.696, 18.244], [-8.826, -4.067, 18.097], [-6.59, -7.719, 18.274], [-4.516, -1.985, 18.343], [-2.685, -5.905, 18.394], [-0.596, -0.271, 18.327], [-1.787, -3.317, 18.364], [-9.707, -6.624, 18.374], [-5.666, -5.056, 18.529], [-4.604, -6.852, 19.813], [-10.584, -4.883, 19.86], [-4.624, 2.508, 19.796], [-2.602, -1.241, 19.793], [-8.63, 0.497, 19.871], [-6.635, -3.043, 19.788], [-5.806, -0.195, 19.682], [-3.75, -4.019, 19.942], [-9.531, -2.255, 19.834], [-7.728, -5.806, 19.808], [-5.607, -9.561, 19.819], [-7.574, 3.193, 19.763], [-3.779, 0.59, 21.125], [-1.721, -3.063, 21.332], [-7.502, -1.374, 21.388], [-5.82, -4.99, 21.195], [-3.705, -8.571, 21.39], [-9.664, -6.819, 21.232], [-2.637, -5.898, 21.388], [-8.41, -3.951, 21.517], [-6.579, -7.674, 21.307], [-0.649, -0.384, 21.263], [-6.48, 1.544, 21.427], [-4.675, -1.959, 21.198], [-5.558, -9.581, 22.818], [-7.542, 3.418, 22.836], [-5.559, -0.345, 22.892], [-3.568, -3.89, 22.882], [-9.505, -2.167, 22.863], [-7.629, -5.868, 22.843], [-6.381, -3.167, 22.927], [-4.693, -6.619, 22.826], [-10.497, -4.937, 22.822], [-4.576, 2.452, 22.796], [-2.704, -1.145, 22.821], [-8.471, 0.593, 22.748]]}}], "notes_on_the_results": {"notes": ["in its cell the two crystals have mixed, so the interface isn't abrupt: the barrier there is that of the mixed layer found, and not of the contact's own crystal and face, and the interface energy includes the heat of that reaction, as far as this thin cell and short search let it go", "the search could add or remove atoms at the chemical potentials given, as if from a reservoir, and the interface energy includes what that gained; had the two crystals been their only source, with pure elements left over, the same cells would give 1.10 J/m², or less if those elements reacted in turn"]}, "run_times": ["structure search with the learned potential PET-MAD, 3 runs (181 to 252 atoms): 919 to 1,096 s each on 16 vCPUs (AMD EPYC).", "r²SCAN relaxation in our DFT code (252 atoms): 373 s on 60 vCPUs (AMD EPYC).", "r²SCAN single point in our DFT code (252 atoms): 1,099 s on 60 vCPUs (AMD EPYC)."]}